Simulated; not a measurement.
{"formula": "Y2Ir3CuGa4", "space_group": "P-4m2", "property": "optical response and colour of a metal", "method": {"name": "r²SCAN", "program": "dft", "known_error": "In our tests on 21 metals, its reflectance near 633 nm missed the measured one by 4 percentage points in the median, but by 19 to 28 in copper, TiN and AuAl₂, and in an earlier test by 38 in VN."}, "notes": ["The spectrum is that of independent particles, without local fields or spin–orbit coupling. The free electrons' damping isn't calculated, but taken as 0.1 eV. The transitions between bands are smeared by 0.1 eV, and their lifetimes, which would smooth peaks and dips, are left out.", "A reflectance is a flat surface's at normal incidence, and the colour is that of its mirror reflection in daylight. They and ε are means over polarisations. The film is free-standing and has that mean ε, and the sunlight is AM1.5G. The sphere is far smaller than the wavelength, and a value for a range is a mean over photon energy. The dip is the lowest clear local minimum from 390 to 750 nm, and its place is only rough.", "The lowest plasmon is taken as the first energy at which ε₁ rises through zero with an ε₂ under 2, or under 5 if that zero is sharp. The strongest peak of energy loss can lie far higher. Over 8 eV ε₁ often grazes zero, so the plasmon can be many eV wide, and another zero could have counted. Its energy hasn't been tested against measurement."], "structure": {"cell": {"a": 4.013, "c": 10.937}, "sites": [["Y", "2g", 0, 0.5, 0.2525], ["Ir", "1a", 0, 0, 0], ["Ir", "2g", 0, 0.5, 0.641], ["Cu", "1b", 0.5, 0.5, 0], ["Ga", "1c", 0.5, 0.5, 0.5], ["Ga", "1d", 0, 0, 0.5], ["Ga", "2g", 0, 0.5, 0.8686]], "relaxed_in": "r²SCAN", "starting_structure": "a calculated one from the Alexandria database"}, "values": {"unscreened_plasma_energy_of_free_electrons_eV": 4.29, "least_unscreened_plasma_energy_over_polarisations_eV": 2.78, "polarisation_of_plasmon_and_onset": "across c", "lowest_plasmon_eV": 15.84, "interband_onset_eV": null, "reflectance_percent": {"450 nm": 54, "550 nm": 49, "633 nm": 59, "650 nm": 60}, "permittivity_at_633_nm": {"ε1": -6.1, "ε2": 15}, "dip_in_reflectance": {"wavelength_nm": 540, "reflectance_percent": 49}, "interband_ε2": {"0.5 eV": 86, "0.75 eV": 58, "1 eV": 34, "1.25 eV": 25, "1.5 eV": 25, "2 eV": 14, "3 eV": 11, "5 eV": 7.6}, "plasmonic_quality_−ε1/ε2_at_633_nm": 0.41, "colour_CIELAB": {"L*": 77, "a*": 6, "b*": -1, "C*": 6}, "sunlight_absorbed_by_an_opaque_piece_percent": 38, "daylight_through_a_10_nm_film_percent": 31, "width_of_hyperbolic_range_eV": 0.0, "absorption_of_a_small_sphere_in_water_um2_per_um3": {"400 to 700 nm": 19, "700 to 1350 nm": 5.3}, "mean_interband_ε2_from_800_to_2500_nm": 42}, "ground_state": {"method": "r²SCAN", "program": "dft", "energy_above_hull_meV_per_atom": 61, "magnetic_order": "none"}, "notes_on_the_results": {"notes": ["The free electrons' plasma energy is 4.29 eV (4.9 across c and 2.8 along c). The plasmon is given for light polarised across c, where the crystal conducts best. That polarisation's ε₁ first rises through zero at 4.11 eV, but with an ε₂ of 6.0 that is too damped to count as a plasmon. The lowest zero that is sharp, or has little loss, is the plasmon at 15.84 eV.", "For light polarised across c, the ε₂ of the transitions between bands is already over 1 at 0.3 eV, the lowest energy that is looked at, so no onset is given. A clear window, in which it stays under 1 just above the plasmon, is looked for only where the plasmon lies under 5 eV.", "Between 0.5 and 5 eV, a small sphere of it in water absorbs with its most prominent peak at 3.92 eV, where its cross-section for each volume is 57 μm² per μm³ and ε is −1.3 + 6.2i for the polarisation that absorbs most. The sphere's plasmon needs ε₁ near −3.5 and a small ε₂.", "From 4.32 eV to 5.38 eV, ε₁ is negative for one polarisation and positive for another, and that is the widest of several such stretches. But to count as hyperbolic it has to be larger in size than ε₂ in both, and no such range is 0.05 eV wide. Within that stretch it comes nearest at 4.95 eV, where ε is 1.6 + 7.3i across c and −1.7 + 7.9i along c."]}, "run_times": {"this_property": ["r²SCAN single point with independent-particle optics (10 atoms, 324 k-points, 162-point k-mesh for the optics, 155 bands, k·p interpolation between the k-points): 2.5 min on 4 vCPUs (AMD EPYC)."]}}